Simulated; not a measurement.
{"material": "amorphous Si₇₅H₁₆B₉ at 2.284 g/cm³", "family": "covalent amorphous films", "design": {"base": "Si", "second": "H", "second_percent": 16, "third": "B", "third_percent": 9, "fourth": null, "fourth_percent": 0, "packing": 101}, "nominal_atomic_percent": {"B": 9.0, "H": 16.0, "Si": 75.0}, "method": "One cell of this glass, which learned potentials quenched from the melt and DFT then relaxed. One cell's values scatter about the glass's. Springs hindered gas molecules from forming while it was hot, and where there is Si they also hinder any O from bonding to C or H. The density is an input. So fast a quench leaves far more dangling bonds than a real film has, and the composition may really crystallise or unmix. VASP then calculated the cells in r²SCAN+rVV10 at one k-point, without spin. A cell counts as relaxed if no force is over 0.15 eV/Å. A learned potential proposes how the ions follow a strain or a field, and directions in which it slides are pinned. That can leave one cell's modulus a fifth too high. The moduli are Voigt's averages, an upper bound. Neighbours are counted within 0.4 Å of the sum of their covalent radii but not across four-membered rings, and their means are over the atoms other than hydrogen. The mean bond length averages each kind of bond's median, and leaves out bonds to hydrogen. The formation energy is from the elements' crystals and molecules, whose runs had their own cutoff and k-meshes, with no correction. The electrons' responses are plain r²SCAN's. The spectrum is of independent electrons on a finer mesh, with the empty bands raised by HSE06's shift. The index is at 633 nm, from ε∞ in a finite field, with that spectrum's dispersion. A defect's absorption can pull a cell's index below √ε∞.", "check_against_measurements": {"summary": "Against measurements on deposited films, at their measured densities, this method's mean error, and its root-mean-square error in a change, were: Young's modulus 15% high and 31% (9 cases, and 4 with no value); index 31% high and 76% (10 cases, and 7 with no value); dielectric constant κ 4% low and 23% (13 cases, and 1 with no value). Over amorphous materials of all sorts, they were 1% high and 2% for 50 bond lengths, and 1% high and 13% for 53 coordination numbers. The index did no better than predicting no change. No formation energy or thermal conductivity was compared.", "properties": {"Young's modulus": {"bar": "missed, with an error in a change of 31%, against a bar of 22% and 143% for predicting no change", "least_change_taken_as_resolved": "37%"}, "dielectric constant κ": {"bar": "missed, with an error in a change of 23%, against a bar of 15% and 40% for predicting no change", "least_change_taken_as_resolved": "27%"}, "mean bond length": {"bar": "missed, with an error in a change of 2.7% among films, against a bar of 2% and 22% for predicting no change", "least_change_taken_as_resolved": "4%"}, "mean coordination number": {"bar": "missed, with an error in a change of 13% (15% among films), against a bar of 10% and 69% for predicting no change", "least_change_taken_as_resolved": "17%"}}, "failed": {"refractive index": "an error in a change of 76%, against a bar of 3.5% and 18% for predicting no change"}}, "atoms_in_the_cell": {"B": 10, "H": 18, "Si": 84}, "density_g_per_cm3": 2.284, "youngs_modulus_gpa": 106.95, "mean_coordination": 4.149, "mean_bond_length_angstrom": 2.282, "formation_energy_ev_per_atom": 0.244, "pressure_gpa": 2.339, "bulk_modulus_gpa": 76.25, "shear_modulus_gpa": 42.232, "failures": [], "structure_from_the_learned_potential": {"cubic_cell_side_angstrom": 12.18, "positions_angstrom": {"B": [[12.158, 1.004, 8.166], [0.296, 1.397, 3.913], [11.185, 8.403, 5.081], [10.693, 0.736, 7.313], [9.835, 6.586, 1.37], [9.51, 0.293, 9.94], [9.56, 7.918, 5.422], [10.579, 1.324, 9.02], [7.257, 7.718, 7.878], [10.356, 9.105, 6.5]], "H": [[10.453, 6.414, 2.454], [7.568, 8.036, 6.779], [2.437, 0.876, 6.035], [10.783, 8.637, 7.529], [10.79, 7.269, 4.761], [6.3, 6.982, 7.904], [0.519, 1.969, 7.702], [11.264, 9.052, 4.078], [0.996, 5.546, 3.405], [11.197, 5.08, 5.001], [9.141, 8.729, 6.552], [10.67, 4.844, 11.312], [10.432, 3.886, 2.68], [5.923, 7.401, 5.86], [9.781, 5.533, 0.819], [11.674, 2.216, 4.279], [4.399, 6.232, 5.399], [9.246, 6.86, 5.887]], "Si": [[9.091, 3.244, 2.573], [3.298, 7.897, 8.953], [2.196, 2.691, 10.153], [0.613, 11.589, 11.311], [5.006, 10.3, 5.884], [0.204, 1.454, 10.261], [2.882, 3.766, 5.141], [1.243, 5.123, 0.421], [8.011, 3.069, 7.174], [1.499, 4.571, 6.803], [2.382, 8.333, 4.205], [2.152, 3.295, 1.568], [11.344, 4.364, 6.306], [5.598, 4.598, 1.376], [4.55, 9.709, 8.091], [11.951, 6.606, 1.451], [6.524, 1.771, 4.457], [0.811, 8.312, 5.94], [6.442, 11.219, 1.845], [6.925, 1.045, 7.92], [4.416, 2.632, 1.147], [10.481, 11.723, 11.749], [0.149, 10.078, 9.576], [7.662, 5.556, 10.422], [2.923, 3.116, 8.04], [11.219, 1.69, 0.164], [3.661, 1.111, 7.109], [4.72, 4.586, 8.199], [6.819, 4.011, 8.964], [8.01, 6.984, 2.184], [1.591, 6.889, 7.604], [0.187, 8.08, 10.762], [9.812, 3.213, 9.04], [4.913, 9.43, 1.647], [4.766, 4.886, 5.902], [9.35, 4.17, 11.116], [5.616, 0.406, 6.109], [1.727, 11.711, 1.303], [6.631, 11.41, 11.721], [8.495, 10.432, 2.802], [2.157, 1.622, 4.551], [10.081, 10.521, 9.62], [9.267, 8.529, 10.465], [2.31, 4.843, 3.252], [0.142, 10.38, 2.347], [7.986, 0.995, 11.094], [9.879, 11.139, 6.641], [4.008, 5.931, 9.973], [7.178, 9.261, 11.096], [2.466, 8.466, 11.123], [1.077, 10.643, 5.99], [9.586, 11.698, 4.389], [10.486, 5.346, 8.264], [4.188, 1.903, 11.15], [11.946, 11.667, 4.293], [1.157, 11.538, 8.133], [7.373, 4.809, 2.936], [6.369, 7.898, 0.607], [3.274, 0.097, 3.193], [6.764, 4.01, 5.145], [2.568, 7.049, 0.771], [0.198, 6.225, 9.324], [3.428, 11.623, 8.762], [8.884, 1.682, 4.27], [0.624, 1.578, 1.909], [8.234, 8.443, 3.965], [1.129, 8.259, 2.273], [10.528, 8.157, 0.173], [6.132, 8.501, 4.911], [4.498, 7.981, 3.405], [4.374, 11.799, 10.957], [3.016, 10.529, 4.697], [8.205, 11.291, 8.32], [5.739, 5.973, 11.651], [10.256, 10.195, 1.272], [6.738, 9.409, 8.822], [4.031, 6.054, 2.288], [8.752, 6.897, 8.889], [3.268, 10.303, 0.169], [5.331, 0.979, 2.591], [10.078, 2.315, 6.212], [9.053, 2.46, 0.404], [1.831, 4.955, 10.412], [6.23, 2.039, 9.948]]}}, "structure_relaxed_by_dft": {"cubic_cell_side_angstrom": 12.18, "positions_angstrom": {"B": [[12.163, 1.025, 8.167], [0.268, 1.381, 3.946], [11.177, 8.382, 5.102], [10.694, 0.689, 7.31], [9.84, 6.577, 1.361], [9.48, 0.339, 9.931], [9.548, 7.865, 5.427], [10.562, 1.341, 9.005], [7.257, 7.746, 7.868], [10.334, 9.058, 6.514]], "H": [[10.435, 6.504, 2.481], [7.554, 8.046, 6.756], [2.407, 0.887, 6.074], [10.731, 8.584, 7.565], [10.785, 7.242, 4.77], [6.307, 6.983, 7.912], [0.514, 2.019, 7.723], [11.25, 9.061, 4.108], [1.036, 5.564, 3.399], [11.244, 5.015, 4.941], [9.105, 8.713, 6.487], [10.69, 4.817, 11.293], [10.463, 3.898, 2.656], [5.93, 7.297, 5.848], [9.821, 5.495, 0.85], [11.633, 2.205, 4.308], [4.312, 6.256, 5.393], [9.235, 6.797, 5.888]], "Si": [[9.12, 3.241, 2.591], [3.334, 7.901, 8.939], [2.198, 2.693, 10.176], [0.579, 11.615, 11.281], [5.032, 10.266, 5.85], [0.188, 1.499, 10.266], [2.898, 3.753, 5.157], [1.205, 5.105, 0.393], [7.987, 3.099, 7.1], [1.517, 4.56, 6.824], [2.38, 8.35, 4.181], [2.122, 3.287, 1.549], [11.368, 4.36, 6.285], [5.626, 4.572, 1.373], [4.559, 9.727, 8.072], [11.917, 6.602, 1.448], [6.523, 1.777, 4.451], [0.818, 8.288, 5.913], [6.427, 11.216, 1.866], [6.914, 1.069, 7.881], [4.403, 2.633, 1.125], [10.455, 11.741, 11.855], [0.164, 10.101, 9.55], [7.705, 5.594, 10.4], [2.933, 3.102, 8.066], [11.219, 1.717, 0.184], [3.676, 1.103, 7.128], [4.715, 4.59, 8.203], [6.836, 4.04, 8.949], [8.01, 6.988, 2.177], [1.639, 6.879, 7.568], [0.198, 8.092, 10.727], [9.83, 3.259, 8.991], [4.904, 9.431, 1.677], [4.741, 4.933, 5.914], [9.35, 4.167, 11.09], [5.616, 0.384, 6.084], [1.689, 11.713, 1.272], [6.65, 11.42, 11.74], [8.465, 10.412, 2.848], [2.138, 1.639, 4.564], [10.113, 10.574, 9.732], [9.26, 8.539, 10.454], [2.326, 4.806, 3.255], [0.153, 10.376, 2.371], [7.958, 1.027, 11.104], [9.89, 11.082, 6.682], [4.036, 5.945, 9.986], [7.174, 9.266, 11.113], [2.474, 8.452, 11.123], [1.124, 10.622, 5.985], [9.589, 11.675, 4.433], [10.513, 5.39, 8.215], [4.198, 1.905, 11.136], [11.952, 11.634, 4.32], [1.155, 11.555, 8.104], [7.404, 4.799, 2.937], [6.362, 7.912, 0.615], [3.27, 0.136, 3.208], [6.725, 4.03, 5.136], [2.562, 7.005, 0.756], [0.228, 6.237, 9.283], [3.423, 11.614, 8.779], [8.888, 1.675, 4.285], [0.579, 1.599, 1.942], [8.22, 8.408, 3.985], [1.136, 8.271, 2.235], [10.529, 8.184, 0.177], [6.121, 8.417, 4.916], [4.491, 7.943, 3.398], [4.38, 11.795, 10.958], [3.039, 10.543, 4.669], [8.206, 11.331, 8.374], [5.775, 5.972, 11.654], [10.238, 10.177, 1.338], [6.743, 9.421, 8.831], [4.043, 6.019, 2.269], [8.786, 6.94, 8.843], [3.272, 10.303, 0.171], [5.325, 0.998, 2.585], [10.12, 2.294, 6.221], [9.034, 2.491, 0.411], [1.86, 4.981, 10.395], [6.226, 2.066, 9.921]]}}, "run_times": ["melt and quenches on learned NEPs in LAMMPS, and an anneal on PET-MAD-S 1.6, 6 runs (112 atoms): 2,799 to 5,933 s each on 4 vCPUs (AMD EPYC, Intel Xeon).", "r²SCAN+rVV10 relaxation in VASP, 6 runs (112 atoms): 277 to 946 s each on 16 vCPUs (AMD EPYC, Intel Xeon).", "r²SCAN response to a field in VASP, with no result, 3 runs: 72 to 3,354 s each on 16 vCPUs (AMD EPYC, Intel Xeon).", "r²SCAN+rVV10 elastic constants in VASP, 6 runs (112 atoms): 661 to 1,033 s each on 16 vCPUs (AMD EPYC, Intel Xeon).", "HSE06 levels in VASP, 4 runs (112 atoms): 66 to 121 s each on 16 vCPUs (AMD EPYC).", "r²SCAN optical spectrum in VASP, 4 runs (112 atoms): 276 to 544 s each on 16 vCPUs (AMD EPYC, Intel Xeon).", "r²SCAN response to a field in VASP (112 atoms): 1,642 s on 16 vCPUs (AMD EPYC).", "r²SCAN+rVV10 force constants in VASP (112 atoms): 434 s on 16 vCPUs (AMD EPYC)."]}